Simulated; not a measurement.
{"formula": "BaSrV4N8", "space_group": "P-31m", "property": "lattice thermal conductivity", "of": {"temperature_K": 300}, "method": {"name": "the phonons' Boltzmann equation with three-phonon, four-phonon and isotope scattering, and wave-like tunnelling between branches, on forces from r²SCAN", "program": "The DFT code, phono3py 4.13 and FourPhonon 1.3, with our own scripts for the force constants", "known_error": "In our test of r²SCAN near 300 K on 44 crystals that are bonded in three dimensions, it lay typically 13% above single crystals' measured values and 50% above polycrystals', and one in ten was off by a factor of 2."}, "notes": ["The crystal is taken as perfectly ordered, and any mixing of its elements on one kind of site, as in a solid solution, would usually lower the conductivity, and greatly if their masses differ widely.", "The conductivity is a mean over directions, for the perfect lattice as it is at 0 K, whether or not that survives to this temperature.", "The force constants were fitted to the forces in 86 randomly displaced supercells, with Born charges found by perturbation theory with r²SCAN.", "The strongest bonds set the cubic forces' share, which says little of a loosely held atom.", "The carriers' medians are weighted by the heat that each mode carries, and that of the free path needn't be the product of the other two. These medians follow whichever modes still carry the heat, so more scattering can raise them.", "The carriers' speed along a direction is only its part that way, and the figures that name no direction are of the mean.", "Branches are counted from the lowest at each wavevector.", "The phonons' mesh has 567 wavevectors, and a listed mode's share of the heat is that of all its equivalent wavevectors together. The modes nearest Γ also stand for the longer waves that the mesh misses, so their shares, and those of the lowest frequencies, depend on the mesh.", "Tunnelling between branches is in the conductivity, and is left out of the shares of the heat and of the medians.", "An element's sites are numbered in the order in which the structure lists them.", "Wavevectors q are in the reciprocal axes of the conventional cell.", "The remaining notes are on the crystal's structure and ground state.", "The gap in r²SCAN is typically 20 to 30% too narrow, by our tests."], "structure": {"cell": {"a": 5.441, "c": 8.06}, "sites": [["Ba", "1a", 0, 0, 0], ["Sr", "1b", 0, 0, 0.5], ["V", "4h", "1/3", "2/3", 0.2211], ["N", "2c", "1/3", "2/3", 0], ["N", "6k", 0.3668, 0, 0.2833]], "relaxed_in": "r²SCAN", "starting_structure": "a calculated one, made by putting other elements into a structure from the Materials Project or the Crystallography Open Database and relaxing it with the learned potential PET-OMat"}, "values": {"conductivity_W_per_m_K": 5.6, "conductivity_by_axis_W_per_m_K": {"a": 7.0, "b": 7.0, "c": 2.6}, "isotopically_pure_conductivity_W_per_m_K": 5.6, "conductivity_in_100_nm_grains_W_per_m_K": 3.8, "conductivity_by_axis_within_one_100_nm_grain_W_per_m_K": {"a": 5.0, "b": 5.0, "c": 1.6}, "frequency_below_which_heat_is_carried_in_100_nm_grains_cm-1": {"50%": 79, "90%": 321}, "percent_of_heat_by_the_lowest_three_branches_in_100_nm_grains": 54, "lattice_thermal_diffusivity_mm2_per_s": 2.7, "isochoric_heat_capacity_MJ_per_m3_K": 2.04, "heat_carriers": {"median_free_path_nm": 36, "median_speed_km_per_s": 2.9, "median_lifetime_ps": 13, "percent_of_heat_capacity_that_carries_half_the_heat": 1.1}, "heat_carriers_along_the_best_direction": {"median_speed_km_per_s": 2.2, "median_lifetime_ps": 12, "percent_of_heat_capacity_that_carries_half_the_heat": 0.92}, "heat_carriers_along_the_worst_direction": {"median_speed_km_per_s": 2.2, "median_lifetime_ps": 24, "percent_of_heat_capacity_that_carries_half_the_heat": 0.18}, "frequency_below_which_heat_is_carried_cm-1": {"50%": 58, "90%": 299}, "percent_of_heat_by_frequency_cm-1": {"0 to 50": 37, "50 to 100": 32, "100 to 150": 5, "150 to 200": 8, "200 to 250": 3, "250 to 300": 5, "300 to 350": 4, "350 to 400": 1, "over 400": 5}, "percent_of_heat_by_branch": {"1": 24, "2": 25, "3": 20, "4": 0, "5": 1, "6": 1, "7 to 42": 30}, "modes_that_carry_the_most_heat": [{"branch": 3, "at": "q = (1/9, 0, 0)", "equivalent_wavevectors": 6, "frequency_cm-1": 50, "speed_km_per_s": 5.8, "lifetime_ps": 28, "percent_of_heat": 7.6}, {"branch": 3, "at": "q = (1/9, 0, 1/7)", "equivalent_wavevectors": 12, "frequency_cm-1": 56, "speed_km_per_s": 5.0, "lifetime_ps": 15, "percent_of_heat": 4.9}, {"branch": 2, "at": "q = (1/9, 0, 0)", "equivalent_wavevectors": 6, "frequency_cm-1": 28, "speed_km_per_s": 3.5, "lifetime_ps": 49, "percent_of_heat": 4.8}, {"branch": 1, "at": "q = (1/9, 0, 0)", "equivalent_wavevectors": 6, "frequency_cm-1": 23, "speed_km_per_s": 3.1, "lifetime_ps": 52, "percent_of_heat": 3.9}, {"branch": 1, "at": "q = (1/9, 0, 1/7)", "equivalent_wavevectors": 12, "frequency_cm-1": 31, "speed_km_per_s": 3.1, "lifetime_ps": 31, "percent_of_heat": 3.7}, {"branch": 2, "at": "q = (1/9, 0, 1/7)", "equivalent_wavevectors": 12, "frequency_cm-1": 32, "speed_km_per_s": 3.3, "lifetime_ps": 26, "percent_of_heat": 3.5}, {"branch": 3, "at": "q = (0, 0, 1/7)", "equivalent_wavevectors": 2, "frequency_cm-1": 32, "speed_km_per_s": 5.1, "lifetime_ps": 44, "percent_of_heat": 2.3}, {"branch": 2, "at": "q = (1/9, 0, 2/7)", "equivalent_wavevectors": 12, "frequency_cm-1": 45, "speed_km_per_s": 2.8, "lifetime_ps": 24, "percent_of_heat": 1.8}], "heat_capacity_weighted_anharmonic_linewidth_percent_of_frequency": 1.3, "cubic_forces_at_classical_thermal_displacements_percent_of_harmonic": 14, "four_phonon_percent_of_heat_carrying_phonons_scattering": 5, "tunnelling_percent_of_conductivity": 5}, "ground_state": {"method": "r²SCAN", "program": "dft", "energy_above_hull_meV_per_atom": 0, "magnetic_order": "none"}, "notes_on_the_results": {"notes": ["The conductivity would be 5% higher without four-phonon scattering, and 1% higher in the relaxation-time approximation.", "Our own correction for the longest sound waves, which phono3py's mesh samples poorly, gives 13% of the conductivity.", "The grains' walls are taken to scatter every phonon. The conductivity in grains includes 0.28 W/(m K) of tunnelling, which was calculated again with the walls' scattering added to the modes' widths. The values by axis within one grain include tunnelling.", "Tunnelling isn't calculated again for the mean values without four-phonon scattering and with one isotope of each element, but is held at 0.29 W/(m K).", "By the fitted force constants, the lowest optical mode at Γ is 93 cm⁻¹, moving the atoms mostly perpendicular to c, with 57% of its kinetic energy on Ba and 39% on Sr; and the lowest mode of the waves that double the cell, at A, is 46 cm⁻¹, moving the atoms mostly perpendicular to c, with 48% of its kinetic energy on Ba, 34% on V and 18% on N (13% on N2). A mode can be low because its atoms are heavy, so these shares needn't show which atom is held most loosely.", "A separate calculation of its harmonic spectrum, by frozen waves, found no imaginary mode at its own wavevectors."]}, "run_times": {"this_property": ["Drawing of randomly displaced supercells: 2 s on 4 vCPUs (AMD EPYC).", "r²SCAN single point, 40 runs: from 10 s (42 atoms, 2×2×2 k-mesh) to 93 s (70 atoms, 2×2×2 k-mesh) on 4 vCPUs, summing to 24 min.", "r²SCAN single point, 49 runs: from 7 s (56 atoms, 6 k-points) to 22 s (70 atoms, 2×2×2 k-mesh) on 16 vCPUs, summing to 11 min.", "r²SCAN single point (70 atoms, 2×2×2 k-mesh): 3 s on one H100 GPU.", "r²SCAN DFPT permittivity and Born charges with their ground state (14 atoms, 81 k-points, further k-points of its own for the field's response): 15 s on 16 vCPUs (AMD EPYC).", "phono3py and FourPhonon, phonon Boltzmann transport with three-phonon scattering and randomly sampled four-phonon processes, after a fit of force constants to given forces (14 atoms, 567 three-phonon q-points): 3.2 min on 16 vCPUs (AMD EPYC).", "Together these used 5.5 vCPU-hours and 3 s of an H100."]}}